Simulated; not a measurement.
{"fragment": "HfNI", "formula": "HfNI", "face": "HfN(100)", "about": "Part of a network of reactions for the thermal atomic layer deposition of HfN on itself. The slab was cut from the crystal at rev-vdW-DF2's lattice (a = 4.529 Å), and is 6.9 Å thick, with its lowest 50% of atoms held and Hf and N outermost. In rev-vdW-DF2 it had the lowest surface energy of 6 endings with the film's own formula, of 6 low-index faces that aren't polar, each in its smallest cell. In rev-vdW-DF2's tests of this slab with Cl, CO and an adatom, a finer k-mesh than the energies' moved an energy of adsorption by up to 0.02 eV (1.1%), a wider cell (where the site was the same) by 0.01 eV (0.6%), and more held layers by 0.07 eV (3.0%), where the percentages are of those energies' mean size. Its low work function can bring the program's warning of density in the vacuum, but 7.5 Å more vacuum moved the energies of NH₃, NH₂ and Br by at most 0.001 eV (0.1% of their binding). Vibrations are taken on a rigid slab, so by the reduced mass the stretch of a bond to one of its N, other than H's, can be a quarter or more too low.", "method": "Plane-wave PAW DFT. rev-vdW-DF2 made the structures and vibrations, from starts that learned potentials proposed, and r²SCAN+rVV10, optB88-vdW and RPBE are single points on those structures. optB88-vdW is close kin to rev-vdW-DF2, so their agreement shows little, and RPBE has no dispersion, so it binds large fragments too weakly. A star marks what is adsorbed. Each fragment is alone in its cell on a clean face, where a film that grows is crowded and rough. Energies are electronic, with no zero-point energy unless they say so. The slab is Hf40N40, with its lowest 40 atoms held, in a cell of 1.03 nm² by 22.5 Å, with a dipole correction. Its k-mesh is 2×2 shifted for structures and 3×3 for energies, which are extrapolated from a Gaussian smearing of 0.2 eV. Each energy had a search for lower electronic states. rev-vdW-DF2's also tested for a magnet, and the other methods have spin only where it found one. Free molecules and solids were relaxed in rev-vdW-DF2 too, in cells and meshes of their own, and each method has one cutoff for them and the slab. Atoms count as bonded within 1.22 times the sum of their covalent radii plus 0.1 Å, and hollows of different stacking aren't told apart. Wavenumbers are with the slab held still, so by the reduced mass the stretch of a bond to one of its atoms is too low, by up to about half where that atom is much the lighter.", "search": "The learned potential PET-MAD relaxed 112 starts, which were made by docking it at random sites. It then tried 64 changes to the lowest. Another learned potential relaxed 144 more starts. DFT relaxed 3 of the proposed structures.", "known_errors": ["Against 9 binding energies of H, O and small molecules on Ru, Rh and Ir, derived from measurements, the mean absolute error was 0.33 eV (29% of the mean size) in rev-vdW-DF2, 0.49 (43%) in r²SCAN+rVV10, 0.33 (29%) in optB88-vdW and 0.29 (25%) in RPBE. In rev-vdW-DF2, all of them were too strong. RPBE's error is mostly that of NH₃ and two alkanes, which it binds too weakly or not at all. In rev-vdW-DF2, 7 differences between them of over 0.2 eV (0.61 on average) were 25% off, and 100% had the right sign. So rev-vdW-DF2 missed our pass mark (0.2 eV and 25%, with differences under 50% off and 85% right in sign). Trends between faces are barely tested. No measured case had a halogen, a precursor or a large ligand, or was on Mo or a compound.", "In all 26 whole reactions that were checked against tabulated enthalpies (of metal halides, carbonyls and RuO₄), all four methods put the way from the gaseous precursor to the film too far uphill, by a mean 1.6 to 1.9 eV a molecule (47% to 57% of the mean size). Their spread doesn't show this error, and how it's shared among the steps is unknown.", "A random 75 early fragments were searched again, about three times as hard and from another seed. In rev-vdW-DF2 that found a state over 0.1 eV lower (3% of a mean formation energy) in 6 of them, by at most 0.8 eV. The larger ones among them had had about 50 to 65 starts on PET-MAD, where later ones have 112."], "formation_energy_eV": {"reaction": "Hf(solid) + HI(g) + NH3(g) → HfNI* + 2 H2(g)", "rev-vdW-DF2": -2.5, "r²SCAN+rVV10": -2.95, "optB88-vdW": -2.88, "RPBE": -1.76, "range": "1.19 eV, 47% of their mean size (0.45 eV without RPBE)", "signs": "agree"}, "in_rev-vdW-DF2": {"bonded": "Hf to 4 Hf and 1 N; I to 1 Hf; N to 1 Hf", "bonds_to_the_slab_Å": {"Hf1–N(s)": [2.09], "Hf1–Hf(s)": [2.98, 3.17, 3.17, 3.21], "I2–Hf(s)": [3.07], "N3–Hf(s)": [1.96]}, "own_bonds_Å": {"Hf1–I2": 2.96, "Hf1–N3": 1.91}, "bader_charge_e": -0.84, "bader_charges_e": {"Hf1": 1.26, "I2": -0.67, "N3": -1.44}, "work_function_eV": {"clean": 2.87, "with_it": 3.95}, "d_band_centre_of_the_bonded_atoms_when_clean_eV": 1.44, "largest_move_of_a_slab_atom_Å": 0.37, "wavenumbers_cm-1": "26 61 65 88 124 167 175 630 726", "poses_and_their_eV_above_it_on_the_structures_mesh": [["Hf to 4 Hf and 1 N; I to 1 Hf; N to 1 Hf", 0.0], ["Hf to 4 Hf and 1 N; I to 1 Hf; N to 1 Hf", 0.25]], "structure_Å": "Hf1 0.00 0.00 2.09; I2 1.27 2.51 2.98; N3 -0.86 -1.70 2.14; Hf(s) -2.08 1.08 -0.05; Hf(s) -1.04 -2.08 0.22; Hf(s) 1.07 2.14 -0.06; Hf(s) 2.11 -1.02 -0.05; N(s) 0.02 0.04 -0.01"}, "run_times": ["a search for a fragment's poses with the learned potential PET-MAD (83 atoms): 304 s on 16 vCPUs (AMD EPYC).", "relaxations with a learned potential, and not DFT (83 atoms): 19 s on one shared H100.", "rev-vdW-DF2 relaxation of a slab, 4 runs (80 to 83 atoms): 41 to 649 s each on 16 vCPUs (AMD EPYC, Intel Xeon).", "rev-vdW-DF2 single point on a slab, with a search for lower electronic states, 3 runs (80 to 83 atoms): 29 to 514 s each on 16 vCPUs (AMD EPYC).", "r²SCAN+rVV10 single point on a slab, with a search for lower electronic states, 2 runs (80 to 83 atoms): 198 to 399 s each on 16 vCPUs (AMD EPYC, Intel Xeon).", "optB88-vdW single point on a slab, with a search for lower electronic states, 2 runs (80 to 83 atoms): 109 to 164 s each on 16 vCPUs (AMD EPYC, Intel Xeon).", "RPBE single point on a slab, with a search for lower electronic states, 2 runs (80 to 83 atoms): 51 to 72 s each on 16 vCPUs (AMD EPYC).", "rev-vdW-DF2 force constants of an adsorbate by finite differences in the DFT code (83 atoms): 497 s on 16 vCPUs (Intel Xeon)."]}